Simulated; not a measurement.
{"material": "amorphous Ta₀.₇Ti₀.₃O₂.₃₅ on GaN", "family": "amorphous insulators on GaN and silicon carbide", "design": {"channel": "GaN", "host": "Ta", "guest": "Ti", "share": 0.3, "nitrogen": 0}, "what": "one periodic stack of amorphous Ta₀.₇Ti₀.₃O₂.₃₅ and GaN(0001), with two interfaces", "formula": "Ga120Ta22Ti9H18N120O82", "method": "Quenched from the melt with the learned potential PET-MAD, and partly relaxed in r²SCAN with the channel's inner planes held. The barriers use this stack's line-up, HSE06 edges for the channel, and dielectric-dependent PBE0 edges for the vibrating glass. The channel is two mirrored halves, whose backs are capped with hydrogen and face each other across a gap.", "check_against_measurements": {"summary": "Barriers for holes were compared with 18 photoemission values from three groups, mostly of simple oxides on GaN. A change of insulator within one group's values was 0.63 eV off, against 1.03 eV for predicting no change, but among the metal oxides alone it was hardly better than predicting no change. Barriers for electrons failed the same check (1.6 eV off, no better than no change), and oxynitrides, the interface's own dipole and the other properties are unchecked.", "properties": {"barrier for holes": {"bar": "missed, with an error in a change of 0.63 eV, where 0.5 was allowed and predicting no change gives 1.03", "least_change_taken_as_resolved": "0.65 eV"}}, "failed": {"barrier for electrons": "an error in a change of 1.63 eV, against a bar of 0.50 and 1.60 for predicting no change"}}, "known_limit": "Against 12 measured cases on GaN and SiC, ten of this method's conduction edges were within about 0.8 eV, as often high as low. MgO's was about 3 eV too low, and that of an oxide of Al and Ti 1.5 eV too high. So a change in the barrier for electrons between insulators was no better than predicting none.", "caveats": ["By our own rule, a cell is partly crystallised if its cations' strongest Bragg peak is over half a perfect crystal's. Glassy ones have 0.15 to 0.4 of it, and some lie between.", "The hybrid's gaps of these glasses can miss those of real films by about 2 eV either way. Silica's is 9.9 eV against a measured 8.9 (Afanas'ev and Stesmans, 2000), and MgO's barriers on GaN are 2.3 eV for holes and 0.1 for electrons, against a measured 1.2 and 2.8 (Supardan and colleagues, 2019)."], "against_photoemission": "This very pair wasn't compared. In the check's Ta₂O₅ on GaN, the insulator's conduction edge over the channel's valence edge is 0.78 eV above one group's measured value, and the barrier for holes is 0.44 eV above one group's measured value. This design may miss by another amount.", "quench_ps": 13.8, "partly_crystallised": false, "strongest_bragg_peak_of_the_cations": 0.232, "barriers_ev": {"electrons": 0.889, "holes": 1.155}, "r2scan_gap_at_one_k_point_ev": 2.251, "largest_force_left_ev_angstrom": 0.158, "structure_from_learned_potential": {"lattice_angstrom": [[9.567, 5.524, 0.0], [-9.567, 5.524, 0.0], [0.0, 0.0, 46.223]], "sites_fractional": [["Ga", 0.9941, 0.4991, 0.6086], ["Ga", 0.1617, 0.8306, 0.6053], ["Ga", 0.9941, 0.0011, 0.6076], ["Ga", 0.1692, 0.3512, 0.6082], ["Ga", 0.3165, 0.6464, 0.6082], ["Ga", 0.3297, 0.1668, 0.6052], ["Ga", 0.5066, 0.5029, 0.6056], ["Ga", 0.6614, 0.8305, 0.6049], ["Ga", 0.4945, 0.9951, 0.6084], ["Ga", 0.6664, 0.3308, 0.6047], ["Ga", 0.8319, 0.6704, 0.6066], ["Ga", 0.8291, 0.1621, 0.6079], ["N", 0.1609, 0.6614, 0.5931], ["N", 0.3295, 0.9975, 0.593], ["N", 0.1626, 0.174, 0.5955], ["N", 0.3402, 0.4988, 0.5916], ["N", 0.4859, 0.8228, 0.5951], ["N", 0.4996, 0.3328, 0.5924], ["N", 0.6688, 0.6698, 0.5914], ["N", 0.8291, 0.0001, 0.5922], ["N", 0.6628, 0.1593, 0.5929], ["N", 0.8303, 0.502, 0.5927], ["N", 0.9982, 0.8378, 0.5927], ["N", 0.9943, 0.3319, 0.5942], ["Ga", 0.166, 0.6654, 0.551], ["Ga", 0.3333, 0.9994, 0.5508], ["Ga", 0.1655, 0.168, 0.5518], ["Ga", 0.3344, 0.5, 0.5502], ["Ga", 0.4972, 0.8316, 0.5517], ["Ga", 0.5002, 0.3338, 0.5504], ["Ga", 0.6674, 0.6671, 0.5501], ["Ga", 0.8332, 0.0007, 0.5506], ["Ga", 0.6664, 0.165, 0.5509], ["Ga", 0.8336, 0.5008, 0.5508], ["Ga", 0.9993, 0.834, 0.5508], ["Ga", 0.999, 0.333, 0.5515], ["N", 0.0, 0.5, 0.537], ["N", 0.1667, 0.8333, 0.537], ["N", 0.0, 0.0, 0.537], ["N", 0.1667, 0.3333, 0.537], ["N", 0.3333, 0.6667, 0.537], ["N", 0.3333, 0.1667, 0.537], ["N", 0.5, 0.5, 0.537], ["N", 0.6667, 0.8333, 0.537], ["N", 0.5, 0.0, 0.537], ["N", 0.6667, 0.3333, 0.537], ["N", 0.8333, 0.6667, 0.537], ["N", 0.8333, 0.1667, 0.537], ["Ga", 0.0, 0.5, 0.4946], ["Ga", 0.1667, 0.8333, 0.4946], ["Ga", 0.0, 0.0, 0.4946], ["Ga", 0.1667, 0.3333, 0.4946], ["Ga", 0.3333, 0.6667, 0.4946], ["Ga", 0.3333, 0.1667, 0.4946], ["Ga", 0.5, 0.5, 0.4946], ["Ga", 0.6667, 0.8333, 0.4946], ["Ga", 0.5, 0.0, 0.4946], ["Ga", 0.6667, 0.3333, 0.4946], ["Ga", 0.8333, 0.6667, 0.4946], ["Ga", 0.8333, 0.1667, 0.4946], ["N", 0.1667, 0.6667, 0.4808], ["N", 0.3333, 1.0, 0.4808], ["N", 0.1667, 0.1667, 0.4808], ["N", 0.3333, 0.5, 0.4808], ["N", 0.5, 0.8333, 0.4808], ["N", 0.5, 0.3333, 0.4808], ["N", 0.6667, 0.6667, 0.4808], ["N", 0.8333, 1.0, 0.4808], ["N", 0.6667, 0.1667, 0.4808], ["N", 0.8333, 0.5, 0.4808], ["N", 0.0, 0.8333, 0.4808], ["N", 1.0, 0.3333, 0.4808], ["Ga", 0.1667, 0.6667, 0.4384], ["Ga", 0.3333, 1.0, 0.4384], ["Ga", 0.1667, 0.1667, 0.4384], ["Ga", 0.3333, 0.5, 0.4384], ["Ga", 0.5, 0.8333, 0.4384], ["Ga", 0.5, 0.3333, 0.4384], ["Ga", 0.6667, 0.6667, 0.4384], ["Ga", 0.8333, 1.0, 0.4384], ["Ga", 0.6667, 0.1667, 0.4384], ["Ga", 0.8333, 0.5, 0.4384], ["Ga", 0.0, 0.8333, 0.4384], ["Ga", 1.0, 0.3333, 0.4384], ["N", 0.0, 0.5, 0.4246], ["N", 0.1667, 0.8333, 0.4246], ["N", 0.0, 0.0, 0.4246], ["N", 0.1667, 0.3333, 0.4246], ["N", 0.3333, 0.6667, 0.4246], ["N", 0.3333, 0.1667, 0.4246], ["N", 0.5, 0.5, 0.4246], ["N", 0.6667, 0.8333, 0.4246], ["N", 0.5, 0.0, 0.4246], ["N", 0.6667, 0.3333, 0.4246], ["N", 0.8333, 0.6667, 0.4246], ["N", 0.8333, 0.1667, 0.4246], ["Ga", 0.0, 0.5, 0.3823], ["Ga", 0.1667, 0.8333, 0.3823], ["Ga", 0.0, 0.0, 0.3823], ["Ga", 0.1667, 0.3333, 0.3823], ["Ga", 0.3333, 0.6667, 0.3823], ["Ga", 0.3333, 0.1667, 0.3823], ["Ga", 0.5, 0.5, 0.3823], ["Ga", 0.6667, 0.8333, 0.3823], ["Ga", 0.5, 0.0, 0.3823], ["Ga", 0.6667, 0.3333, 0.3823], ["Ga", 0.8333, 0.6667, 0.3823], ["Ga", 0.8333, 0.1667, 0.3823], ["N", 0.1667, 0.6667, 0.3684], ["N", 0.3333, 1.0, 0.3684], ["N", 0.1667, 0.1667, 0.3684], ["N", 0.3333, 0.5, 0.3684], ["N", 0.5, 0.8333, 0.3684], ["N", 0.5, 0.3333, 0.3684], ["N", 0.6667, 0.6667, 0.3684], ["N", 0.8333, 1.0, 0.3684], ["N", 0.6667, 0.1667, 0.3684], ["N", 0.8333, 0.5, 0.3684], ["N", 0.0, 0.8333, 0.3684], ["N", 1.0, 0.3333, 0.3684], ["H", 0.3333, 1.0, 0.3463], ["H", 0.1667, 0.1667, 0.3463], ["H", 0.3333, 0.5, 0.3463], ["H", 0.5, 0.8333, 0.3463], ["H", 0.6667, 0.6667, 0.3463], ["H", 0.6667, 0.1667, 0.3463], ["H", 0.8333, 0.5, 0.3463], ["H", 0.0, 0.8333, 0.3463], ["H", 1.0, 0.3333, 0.3463], ["Ga", 0.9976, 0.4941, 0.9986], ["Ga", 0.1696, 0.8315, 0.0005], ["Ga", 0.0037, 0.9967, 1.0], ["Ga", 0.1684, 0.3281, 0.0], ["Ga", 0.334, 0.6662, 0.9995], ["Ga", 0.3363, 0.1652, 0.0001], ["Ga", 0.5009, 0.4982, 0.9993], ["Ga", 0.6678, 0.8319, 0.9995], ["Ga", 0.5035, 0.0003, 0.9995], ["Ga", 0.6674, 0.3351, 0.0023], ["Ga", 0.836, 0.6673, 0.9986], ["Ga", 0.8358, 0.1636, 0.0015], ["N", 0.1651, 0.6619, 0.0128], ["N", 0.3356, 0.9983, 0.0136], ["N", 0.1687, 0.1625, 0.0144], ["N", 0.3331, 0.4981, 0.0133], ["N", 0.5013, 0.8341, 0.0136], ["N", 0.498, 0.3327, 0.0145], ["N", 0.6692, 0.6648, 0.0132], ["N", 0.836, 0.9955, 0.0135], ["N", 0.6689, 0.167, 0.0143], ["N", 0.8355, 0.502, 0.0135], ["N", 0.002, 0.8304, 0.014], ["N", 0.004, 0.3318, 0.014], ["Ga", 0.1664, 0.6656, 0.0556], ["Ga", 0.3338, 1.0, 0.056], ["Ga", 0.1669, 0.1661, 0.0562], ["Ga", 0.3333, 0.4997, 0.0556], ["Ga", 0.5003, 0.8336, 0.0558], ["Ga", 0.4991, 0.3335, 0.0564], ["Ga", 0.6673, 0.6663, 0.0556], ["Ga", 0.8337, 0.9989, 0.056], ["Ga", 0.6667, 0.1663, 0.0563], ["Ga", 0.8344, 0.5012, 0.0559], ["Ga", 0.0, 0.8328, 0.056], ["Ga", 0.0011, 0.3337, 0.056], ["N", 0.0, 0.5, 0.07], ["N", 0.1667, 0.8333, 0.07], ["N", 0.0, 0.0, 0.07], ["N", 0.1667, 0.3333, 0.07], ["N", 0.3333, 0.6667, 0.07], ["N", 0.3333, 0.1667, 0.07], ["N", 0.5, 0.5, 0.07], ["N", 0.6667, 0.8333, 0.07], ["N", 0.5, 0.0, 0.07], ["N", 0.6667, 0.3333, 0.07], ["N", 0.8333, 0.6667, 0.07], ["N", 0.8333, 0.1667, 0.07], ["Ga", 0.0, 0.5, 0.1124], ["Ga", 0.1667, 0.8333, 0.1124], ["Ga", 0.0, 0.0, 0.1124], ["Ga", 0.1667, 0.3333, 0.1124], ["Ga", 0.3333, 0.6667, 0.1124], ["Ga", 0.3333, 0.1667, 0.1124], ["Ga", 0.5, 0.5, 0.1124], ["Ga", 0.6667, 0.8333, 0.1124], ["Ga", 0.5, 0.0, 0.1124], ["Ga", 0.6667, 0.3333, 0.1124], ["Ga", 0.8333, 0.6667, 0.1124], ["Ga", 0.8333, 0.1667, 0.1124], ["N", 0.1667, 0.6667, 0.1262], ["N", 0.3333, 1.0, 0.1262], ["N", 0.1667, 0.1667, 0.1262], ["N", 0.3333, 0.5, 0.1262], ["N", 0.5, 0.8333, 0.1262], ["N", 0.5, 0.3333, 0.1262], ["N", 0.6667, 0.6667, 0.1262], ["N", 0.8333, 1.0, 0.1262], ["N", 0.6667, 0.1667, 0.1262], ["N", 0.8333, 0.5, 0.1262], ["N", 0.0, 0.8333, 0.1262], ["N", 1.0, 0.3333, 0.1262], ["Ga", 0.1667, 0.6667, 0.1686], ["Ga", 0.3333, 1.0, 0.1686], ["Ga", 0.1667, 0.1667, 0.1686], ["Ga", 0.3333, 0.5, 0.1686], ["Ga", 0.5, 0.8333, 0.1686], ["Ga", 0.5, 0.3333, 0.1686], ["Ga", 0.6667, 0.6667, 0.1686], ["Ga", 0.8333, 1.0, 0.1686], ["Ga", 0.6667, 0.1667, 0.1686], ["Ga", 0.8333, 0.5, 0.1686], ["Ga", 0.0, 0.8333, 0.1686], ["Ga", 1.0, 0.3333, 0.1686], ["N", 0.0, 0.5, 0.1824], ["N", 0.1667, 0.8333, 0.1824], ["N", 0.0, 0.0, 0.1824], ["N", 0.1667, 0.3333, 0.1824], ["N", 0.3333, 0.6667, 0.1824], ["N", 0.3333, 0.1667, 0.1824], ["N", 0.5, 0.5, 0.1824], ["N", 0.6667, 0.8333, 0.1824], ["N", 0.5, 0.0, 0.1824], ["N", 0.6667, 0.3333, 0.1824], ["N", 0.8333, 0.6667, 0.1824], ["N", 0.8333, 0.1667, 0.1824], ["Ga", 0.0, 0.5, 0.2248], ["Ga", 0.1667, 0.8333, 0.2248], ["Ga", 0.0, 0.0, 0.2248], ["Ga", 0.1667, 0.3333, 0.2248], ["Ga", 0.3333, 0.6667, 0.2248], ["Ga", 0.3333, 0.1667, 0.2248], ["Ga", 0.5, 0.5, 0.2248], ["Ga", 0.6667, 0.8333, 0.2248], ["Ga", 0.5, 0.0, 0.2248], ["Ga", 0.6667, 0.3333, 0.2248], ["Ga", 0.8333, 0.6667, 0.2248], ["Ga", 0.8333, 0.1667, 0.2248], ["N", 0.1667, 0.6667, 0.2386], ["N", 0.3333, 1.0, 0.2386], ["N", 0.1667, 0.1667, 0.2386], ["N", 0.3333, 0.5, 0.2386], ["N", 0.5, 0.8333, 0.2386], ["N", 0.5, 0.3333, 0.2386], ["N", 0.6667, 0.6667, 0.2386], ["N", 0.8333, 1.0, 0.2386], ["N", 0.6667, 0.1667, 0.2386], ["N", 0.8333, 0.5, 0.2386], ["N", 0.0, 0.8333, 0.2386], ["N", 1.0, 0.3333, 0.2386], ["H", 0.3333, 1.0, 0.2607], ["H", 0.1667, 0.1667, 0.2607], ["H", 0.3333, 0.5, 0.2607], ["H", 0.5, 0.8333, 0.2607], ["H", 0.6667, 0.6667, 0.2607], ["H", 0.6667, 0.1667, 0.2607], ["H", 0.8333, 0.5, 0.2607], ["H", 0.0, 0.8333, 0.2607], ["H", 1.0, 0.3333, 0.2607], ["Ta", 0.685, 0.7346, 0.7366], ["O", 0.6745, 0.8558, 0.6437], ["O", 0.8742, 0.9356, 0.8711], ["O", 0.7466, 0.7793, 0.6929], ["O", 0.4199, 0.7043, 0.8475], ["Ta", 0.0591, 0.9997, 0.7217], ["Ta", 0.0385, 0.6264, 0.8676], ["O", 0.313, 0.4147, 0.8576], ["O", 0.4946, 0.6867, 0.7541], ["O", 0.4439, 0.1832, 0.9045], ["O", 0.6431, 0.6807, 0.8475], ["O", 0.2535, 0.1274, 0.8544], ["Ti", 0.519, 0.1251, 0.8225], ["O", 0.0084, 0.3459, 0.8159], ["O", 0.9419, 0.0528, 0.7047], ["O", 0.7006, 0.9087, 0.7519], ["Ti", 0.2302, 0.5331, 0.6812], ["O", 0.8924, 0.4572, 0.8529], ["O", 0.9938, 0.6574, 0.7423], ["O", 0.5336, 0.9555, 0.8021], ["O", 0.9171, 0.7, 0.8555], ["O", 0.3692, 0.7181, 0.6724], ["O", 0.8991, 0.8423, 0.7425], ["O", 0.168, 0.8288, 0.9597], ["O", 0.0848, 0.8398, 0.7898], ["Ta", 0.6621, 0.5757, 0.6763], ["O", 0.5561, 0.5683, 0.7115], ["O", 0.3515, 0.6745, 0.9598], ["O", 0.9601, 0.4539, 0.9599], ["O", 0.8106, 0.5505, 0.6913], ["O", 0.0966, 0.6286, 0.6924], ["Ta", 0.5479, 0.1887, 0.9388], ["Ti", 0.871, 0.3887, 0.816], ["Ta", 0.9958, 0.6986, 0.6733], ["O", 0.5724, 0.7297, 0.9022], ["Ta", 0.4144, 0.2802, 0.8749], ["O", 0.4371, 0.9759, 0.8479], ["Ti", 0.1678, 0.3421, 0.8251], ["O", 0.0631, 0.2262, 0.8617], ["O", 0.8394, 0.157, 0.9623], ["Ta", 0.1796, 0.3944, 0.8918], ["O", 0.4916, 0.0088, 0.6485], ["Ta", 0.1728, 0.0362, 0.7994], ["O", 0.2265, 0.2349, 0.9023], ["O", 0.409, 0.0431, 0.6958], ["Ta", 0.2931, 0.5544, 0.7644], ["O", 0.3384, 0.5251, 0.9106], ["O", 0.644, 0.8102, 0.9603], ["Ta", 0.5277, 0.8949, 0.7621], ["Ta", 0.8086, 0.9684, 0.6706], ["Ta", 0.0739, 0.065, 0.8722], ["O", 0.5008, 0.5165, 0.9594], ["Ta", 0.4946, 0.6626, 0.9411], ["O", 0.0551, 0.8646, 0.6956], ["Ti", 0.6492, 0.2526, 0.7343], ["O", 0.8279, 0.7824, 0.8015], ["O", 0.2884, 0.4893, 0.8018], ["O", 0.8313, 0.6767, 0.6469], ["O", 0.415, 0.8471, 0.7273], ["O", 0.0191, 0.3037, 0.9145], ["Ta", 0.0184, 0.508, 0.7306], ["O", 0.9782, 0.3722, 0.6961], ["Ta", 0.4613, 0.9014, 0.6881], ["O", 0.8705, 0.7013, 0.9581], ["Ta", 0.8344, 0.7959, 0.8419], ["O", 0.3514, 0.1636, 0.6442], ["Ti", 0.8842, 0.2968, 0.9388], ["O", 0.2234, 0.555, 0.723], ["O", 0.6801, 0.2412, 0.695], ["O", 0.9381, 0.4812, 0.6471], ["O", 0.5499, 0.5442, 0.644], ["O", 0.5072, 0.0306, 0.9597], ["O", 0.7018, 0.2373, 0.8105], ["O", 0.1215, 0.7859, 0.6435], ["O", 0.9576, 0.996, 0.6467], ["O", 0.2377, 0.1671, 0.7097], ["O", 0.8821, 0.5423, 0.7962], ["O", 0.3419, 0.1631, 0.9585], ["O", 0.1774, 0.7352, 0.8396], ["O", 0.6632, 0.2974, 0.6439], ["O", 0.0363, 0.9679, 0.833], ["O", 0.0356, 0.6983, 0.9054], ["O", 0.3408, 0.7429, 0.784], ["Ti", 0.1871, 0.1547, 0.9417], ["O", 0.5201, 0.364, 0.6831], ["Ta", 0.3861, 0.3494, 0.7174], ["O", 0.8306, 0.3718, 0.7428], ["O", 0.204, 0.4968, 0.6379], ["Ti", 0.4967, 0.6097, 0.873], ["O", 0.1714, 0.2827, 0.9609], ["O", 0.0862, 0.9743, 0.9083], ["O", 0.3019, 0.4254, 0.6879], ["O", 0.5893, 0.0846, 0.7511], ["O", 0.6499, 0.9703, 0.6919], ["Ta", 0.9073, 0.6977, 0.7752], ["Ta", 0.0284, 0.8149, 0.9369], ["O", 0.5322, 0.4675, 0.8849], ["O", 0.5149, 0.3044, 0.7371], ["O", 0.6365, 0.3382, 0.9633], ["Ta", 0.369, 0.8069, 0.8264], ["O", 0.8349, 0.1622, 0.6501], ["O", 0.3229, 0.4065, 0.749], ["O", 0.0932, 0.4916, 0.7664], ["O", 0.5229, 0.2637, 0.8459], ["O", 0.3613, 0.0824, 0.8001], ["O", 0.7132, 0.2356, 0.919], ["Ta", 0.4963, 0.1883, 0.6677], ["O", 0.1714, 0.2089, 0.805], ["Ti", 0.841, 0.3197, 0.6691], ["O", 0.1358, 0.526, 0.8758], ["O", 0.7125, 0.611, 0.7583], ["O", 0.1369, 0.056, 0.7601], ["O", 0.0413, 0.9895, 0.96]]}, "structure_after_r2scan": {"lattice_angstrom": [[9.567, 5.524, 0.0], [-9.567, 5.524, 0.0], [0.0, 0.0, 46.223]], "sites_fractional": [["Ga", 0.9959, 0.5014, 0.6088], ["Ga", 0.1644, 0.8326, 0.6056], ["Ga", 0.9966, 0.0029, 0.6077], ["Ga", 0.1711, 0.3526, 0.6084], ["Ga", 0.3188, 0.6481, 0.6086], ["Ga", 0.332, 0.1689, 0.6057], ["Ga", 0.5085, 0.5053, 0.606], ["Ga", 0.6635, 0.8327, 0.6053], ["Ga", 0.4968, 0.9974, 0.6083], ["Ga", 0.6683, 0.3327, 0.6045], ["Ga", 0.8337, 0.6723, 0.6067], ["Ga", 0.8316, 0.1645, 0.6078], ["N", 0.163, 0.6632, 0.5933], ["N", 0.3319, 0.9999, 0.5932], ["N", 0.1648, 0.1754, 0.5956], ["N", 0.3419, 0.5006, 0.5917], ["N", 0.4882, 0.825, 0.5953], ["N", 0.5016, 0.335, 0.5926], ["N", 0.6707, 0.6721, 0.5916], ["N", 0.8313, 0.0021, 0.5924], ["N", 0.665, 0.1614, 0.5929], ["N", 0.8322, 0.5039, 0.5928], ["N", 0.0004, 0.8392, 0.5929], ["N", 0.9964, 0.3344, 0.5943], ["Ga", 0.1662, 0.6656, 0.5511], ["Ga", 0.3335, 0.9997, 0.551], ["Ga", 0.1659, 0.1683, 0.5518], ["Ga", 0.3347, 0.5002, 0.5503], ["Ga", 0.4974, 0.8317, 0.5518], ["Ga", 0.5004, 0.3341, 0.5506], ["Ga", 0.6676, 0.6674, 0.5502], ["Ga", 0.8334, 0.0008, 0.5507], ["Ga", 0.6667, 0.1652, 0.5509], ["Ga", 0.8339, 0.5012, 0.5508], ["Ga", 0.9996, 0.8342, 0.5509], ["Ga", 0.9992, 0.3334, 0.5515], ["N", 0.0, 0.5, 0.537], ["N", 0.1667, 0.8333, 0.537], ["N", 0.0, 0.0, 0.537], ["N", 0.1667, 0.3333, 0.537], ["N", 0.3333, 0.6667, 0.537], ["N", 0.3333, 0.1667, 0.537], ["N", 0.5, 0.5, 0.537], ["N", 0.6667, 0.8333, 0.537], ["N", 0.5, 0.0, 0.537], ["N", 0.6667, 0.3333, 0.537], ["N", 0.8333, 0.6667, 0.537], ["N", 0.8333, 0.1667, 0.537], ["Ga", 0.0, 0.5, 0.4946], ["Ga", 0.1667, 0.8333, 0.4946], ["Ga", 0.0, 0.0, 0.4946], ["Ga", 0.1667, 0.3333, 0.4946], ["Ga", 0.3333, 0.6667, 0.4946], ["Ga", 0.3333, 0.1667, 0.4946], ["Ga", 0.5, 0.5, 0.4946], ["Ga", 0.6667, 0.8333, 0.4946], ["Ga", 0.5, 0.0, 0.4946], ["Ga", 0.6667, 0.3333, 0.4946], ["Ga", 0.8333, 0.6667, 0.4946], ["Ga", 0.8333, 0.1667, 0.4946], ["N", 0.1667, 0.6667, 0.4808], ["N", 0.3333, 1.0, 0.4808], ["N", 0.1667, 0.1667, 0.4808], ["N", 0.3333, 0.5, 0.4808], ["N", 0.5, 0.8333, 0.4808], ["N", 0.5, 0.3333, 0.4808], ["N", 0.6667, 0.6667, 0.4808], ["N", 0.8333, 1.0, 0.4808], ["N", 0.6667, 0.1667, 0.4808], ["N", 0.8333, 0.5, 0.4808], ["N", 0.0, 0.8333, 0.4808], ["N", 1.0, 0.3333, 0.4808], ["Ga", 0.1667, 0.6667, 0.4384], ["Ga", 0.3333, 1.0, 0.4384], ["Ga", 0.1667, 0.1667, 0.4384], ["Ga", 0.3333, 0.5, 0.4384], ["Ga", 0.5, 0.8333, 0.4384], ["Ga", 0.5, 0.3333, 0.4384], ["Ga", 0.6667, 0.6667, 0.4384], ["Ga", 0.8333, 1.0, 0.4384], ["Ga", 0.6667, 0.1667, 0.4384], ["Ga", 0.8333, 0.5, 0.4384], ["Ga", 0.0, 0.8333, 0.4384], ["Ga", 1.0, 0.3333, 0.4384], ["N", 0.0, 0.5, 0.4246], ["N", 0.1667, 0.8333, 0.4246], ["N", 0.0, 0.0, 0.4246], ["N", 0.1667, 0.3333, 0.4246], ["N", 0.3333, 0.6667, 0.4246], ["N", 0.3333, 0.1667, 0.4246], ["N", 0.5, 0.5, 0.4246], ["N", 0.6667, 0.8333, 0.4246], ["N", 0.5, 0.0, 0.4246], ["N", 0.6667, 0.3333, 0.4246], ["N", 0.8333, 0.6667, 0.4246], ["N", 0.8333, 0.1667, 0.4246], ["Ga", 0.0, 0.5, 0.3823], ["Ga", 0.1667, 0.8333, 0.3823], ["Ga", 0.0, 0.0, 0.3823], ["Ga", 0.1667, 0.3333, 0.3823], ["Ga", 0.3333, 0.6667, 0.3823], ["Ga", 0.3333, 0.1667, 0.3823], ["Ga", 0.5, 0.5, 0.3823], ["Ga", 0.6667, 0.8333, 0.3823], ["Ga", 0.5, 0.0, 0.3823], ["Ga", 0.6667, 0.3333, 0.3823], ["Ga", 0.8333, 0.6667, 0.3823], ["Ga", 0.8333, 0.1667, 0.3823], ["N", 0.1667, 0.6667, 0.3684], ["N", 0.3333, 1.0, 0.3684], ["N", 0.1667, 0.1667, 0.3684], ["N", 0.3333, 0.5, 0.3684], ["N", 0.5, 0.8333, 0.3684], ["N", 0.5, 0.3333, 0.3684], ["N", 0.6667, 0.6667, 0.3684], ["N", 0.8333, 1.0, 0.3684], ["N", 0.6667, 0.1667, 0.3684], ["N", 0.8333, 0.5, 0.3684], ["N", 0.0, 0.8333, 0.3684], ["N", 1.0, 0.3333, 0.3684], ["H", 0.3333, 1.0, 0.3463], ["H", 0.1667, 0.1667, 0.3463], ["H", 0.3333, 0.5, 0.3463], ["H", 0.5, 0.8333, 0.3463], ["H", 0.6667, 0.6667, 0.3463], ["H", 0.6667, 0.1667, 0.3463], ["H", 0.8333, 0.5, 0.3463], ["H", 0.0, 0.8333, 0.3463], ["H", 1.0, 0.3333, 0.3463], ["Ga", 0.997, 0.4926, 0.9979], ["Ga", 0.1686, 0.8322, 0.0002], ["Ga", 0.0041, 0.9992, 0.0001], ["Ga", 0.1692, 0.3302, 0.0006], ["Ga", 0.3341, 0.6673, 0.0], ["Ga", 0.335, 0.166, 0.9998], ["Ga", 0.5007, 0.4995, 0.9994], ["Ga", 0.6669, 0.8324, 0.9993], ["Ga", 0.5029, 0.0008, 0.0002], ["Ga", 0.6667, 0.3356, 0.0022], ["Ga", 0.836, 0.6694, 0.9989], ["Ga", 0.8351, 0.164, 0.0021], ["N", 0.1639, 0.6622, 0.0125], ["N", 0.3347, 0.9992, 0.0136], ["N", 0.169, 0.1639, 0.0146], ["N", 0.3339, 0.4997, 0.0137], ["N", 0.5015, 0.835, 0.014], ["N", 0.4975, 0.3334, 0.0144], ["N", 0.6689, 0.6657, 0.0133], ["N", 0.8354, 0.9954, 0.0137], ["N", 0.6686, 0.1681, 0.0146], ["N", 0.8359, 0.5028, 0.0131], ["N", 0.0025, 0.8326, 0.0141], ["N", 0.0036, 0.3321, 0.0142], ["Ga", 0.1659, 0.6656, 0.0554], ["Ga", 0.3335, 0.0001, 0.0559], ["Ga", 0.167, 0.1662, 0.0563], ["Ga", 0.3335, 0.4999, 0.0558], ["Ga", 0.5004, 0.8338, 0.056], ["Ga", 0.4989, 0.3335, 0.0563], ["Ga", 0.6672, 0.6665, 0.0556], ["Ga", 0.8336, 0.9986, 0.056], ["Ga", 0.6666, 0.1666, 0.0565], ["Ga", 0.8345, 0.5014, 0.0557], ["Ga", 0.0001, 0.8332, 0.056], ["Ga", 0.0011, 0.3339, 0.0561], ["N", 0.0, 0.5, 0.07], ["N", 0.1667, 0.8333, 0.07], ["N", 0.0, 0.0, 0.07], ["N", 0.1667, 0.3333, 0.07], ["N", 0.3333, 0.6667, 0.07], ["N", 0.3333, 0.1667, 0.07], ["N", 0.5, 0.5, 0.07], ["N", 0.6667, 0.8333, 0.07], ["N", 0.5, 0.0, 0.07], ["N", 0.6667, 0.3333, 0.07], ["N", 0.8333, 0.6667, 0.07], ["N", 0.8333, 0.1667, 0.07], ["Ga", 0.0, 0.5, 0.1124], ["Ga", 0.1667, 0.8333, 0.1124], ["Ga", 0.0, 0.0, 0.1124], ["Ga", 0.1667, 0.3333, 0.1124], ["Ga", 0.3333, 0.6667, 0.1124], ["Ga", 0.3333, 0.1667, 0.1124], ["Ga", 0.5, 0.5, 0.1124], ["Ga", 0.6667, 0.8333, 0.1124], ["Ga", 0.5, 0.0, 0.1124], ["Ga", 0.6667, 0.3333, 0.1124], ["Ga", 0.8333, 0.6667, 0.1124], ["Ga", 0.8333, 0.1667, 0.1124], ["N", 0.1667, 0.6667, 0.1262], ["N", 0.3333, 1.0, 0.1262], ["N", 0.1667, 0.1667, 0.1262], ["N", 0.3333, 0.5, 0.1262], ["N", 0.5, 0.8333, 0.1262], ["N", 0.5, 0.3333, 0.1262], ["N", 0.6667, 0.6667, 0.1262], ["N", 0.8333, 1.0, 0.1262], ["N", 0.6667, 0.1667, 0.1262], ["N", 0.8333, 0.5, 0.1262], ["N", 0.0, 0.8333, 0.1262], ["N", 1.0, 0.3333, 0.1262], ["Ga", 0.1667, 0.6667, 0.1686], ["Ga", 0.3333, 1.0, 0.1686], ["Ga", 0.1667, 0.1667, 0.1686], ["Ga", 0.3333, 0.5, 0.1686], ["Ga", 0.5, 0.8333, 0.1686], ["Ga", 0.5, 0.3333, 0.1686], ["Ga", 0.6667, 0.6667, 0.1686], ["Ga", 0.8333, 1.0, 0.1686], ["Ga", 0.6667, 0.1667, 0.1686], ["Ga", 0.8333, 0.5, 0.1686], ["Ga", 0.0, 0.8333, 0.1686], ["Ga", 1.0, 0.3333, 0.1686], ["N", 0.0, 0.5, 0.1824], ["N", 0.1667, 0.8333, 0.1824], ["N", 0.0, 0.0, 0.1824], ["N", 0.1667, 0.3333, 0.1824], ["N", 0.3333, 0.6667, 0.1824], ["N", 0.3333, 0.1667, 0.1824], ["N", 0.5, 0.5, 0.1824], ["N", 0.6667, 0.8333, 0.1824], ["N", 0.5, 0.0, 0.1824], ["N", 0.6667, 0.3333, 0.1824], ["N", 0.8333, 0.6667, 0.1824], ["N", 0.8333, 0.1667, 0.1824], ["Ga", 0.0, 0.5, 0.2248], ["Ga", 0.1667, 0.8333, 0.2248], ["Ga", 0.0, 0.0, 0.2248], ["Ga", 0.1667, 0.3333, 0.2248], ["Ga", 0.3333, 0.6667, 0.2248], ["Ga", 0.3333, 0.1667, 0.2248], ["Ga", 0.5, 0.5, 0.2248], ["Ga", 0.6667, 0.8333, 0.2248], ["Ga", 0.5, 0.0, 0.2248], ["Ga", 0.6667, 0.3333, 0.2248], ["Ga", 0.8333, 0.6667, 0.2248], ["Ga", 0.8333, 0.1667, 0.2248], ["N", 0.1667, 0.6667, 0.2386], ["N", 0.3333, 1.0, 0.2386], ["N", 0.1667, 0.1667, 0.2386], ["N", 0.3333, 0.5, 0.2386], ["N", 0.5, 0.8333, 0.2386], ["N", 0.5, 0.3333, 0.2386], ["N", 0.6667, 0.6667, 0.2386], ["N", 0.8333, 1.0, 0.2386], ["N", 0.6667, 0.1667, 0.2386], ["N", 0.8333, 0.5, 0.2386], ["N", 0.0, 0.8333, 0.2386], ["N", 1.0, 0.3333, 0.2386], ["H", 0.3333, 1.0, 0.2607], ["H", 0.1667, 0.1667, 0.2607], ["H", 0.3333, 0.5, 0.2607], ["H", 0.5, 0.8333, 0.2607], ["H", 0.6667, 0.6667, 0.2607], ["H", 0.6667, 0.1667, 0.2607], ["H", 0.8333, 0.5, 0.2607], ["H", 0.0, 0.8333, 0.2607], ["H", 1.0, 0.3333, 0.2607], ["Ta", 0.6895, 0.742, 0.7374], ["O", 0.6776, 0.8608, 0.6441], ["O", 0.8742, 0.9552, 0.8697], ["O", 0.7502, 0.7866, 0.6931], ["O", 0.4207, 0.7306, 0.8483], ["Ta", 0.0641, 0.0083, 0.7215], ["Ta", 0.0137, 0.6202, 0.8696], ["O", 0.2824, 0.4565, 0.857], ["O", 0.4975, 0.6924, 0.7547], ["O", 0.4422, 0.1739, 0.9056], ["O", 0.6368, 0.6946, 0.8468], ["O", 0.2607, 0.1613, 0.8512], ["Ti", 0.5106, 0.1268, 0.8187], ["O", 0.0043, 0.372, 0.8179], ["O", 0.9462, 0.0606, 0.7047], ["O", 0.7029, 0.914, 0.7533], ["Ti", 0.2343, 0.5372, 0.6813], ["O", 0.8643, 0.4528, 0.8544], ["O", 0.0004, 0.6637, 0.7443], ["O", 0.5223, 0.9593, 0.8022], ["O", 0.8954, 0.6993, 0.8577], ["O", 0.372, 0.7226, 0.6725], ["O", 0.9035, 0.8492, 0.7428], ["O", 0.1627, 0.8336, 0.9597], ["O", 0.0944, 0.8556, 0.7906], ["Ta", 0.6685, 0.5849, 0.6766], ["O", 0.5639, 0.5739, 0.7125], ["O", 0.3498, 0.6757, 0.9605], ["O", 0.9623, 0.4441, 0.9595], ["O", 0.8162, 0.5594, 0.6918], ["O", 0.0999, 0.6357, 0.6936], ["Ta", 0.5504, 0.1841, 0.9391], ["Ti", 0.8559, 0.4, 0.8167], ["Ta", 0.0015, 0.7051, 0.6733], ["O", 0.5631, 0.7259, 0.9017], ["Ta", 0.4198, 0.2706, 0.8749], ["O", 0.3901, 0.9722, 0.843], ["Ti", 0.1529, 0.3519, 0.8249], ["O", 0.0596, 0.2357, 0.8619], ["O", 0.8335, 0.1502, 0.9631], ["Ta", 0.1695, 0.4, 0.8929], ["O", 0.497, 0.0145, 0.6486], ["Ta", 0.1712, 0.0527, 0.8], ["O", 0.2364, 0.2453, 0.9008], ["O", 0.4223, 0.0539, 0.6965], ["Ta", 0.2959, 0.5559, 0.7638], ["O", 0.3273, 0.5243, 0.9127], ["O", 0.6399, 0.8087, 0.9603], ["Ta", 0.5278, 0.8986, 0.7621], ["Ta", 0.8139, 0.9749, 0.6705], ["Ta", 0.0749, 0.0775, 0.8719], ["O", 0.4982, 0.5173, 0.9596], ["Ta", 0.4894, 0.6614, 0.941], ["O", 0.0587, 0.8698, 0.6961], ["Ti", 0.654, 0.2573, 0.7344], ["O", 0.8398, 0.8049, 0.8021], ["O", 0.287, 0.4868, 0.801], ["O", 0.837, 0.6842, 0.647], ["O", 0.4199, 0.8524, 0.7269], ["O", 0.0159, 0.2684, 0.916], ["Ta", 0.0213, 0.5136, 0.7311], ["O", 0.9814, 0.3767, 0.6964], ["Ta", 0.4675, 0.9075, 0.6877], ["O", 0.8675, 0.7088, 0.9589], ["Ta", 0.8309, 0.8078, 0.8424], ["O", 0.3563, 0.1701, 0.6447], ["Ti", 0.8875, 0.2861, 0.9382], ["O", 0.2272, 0.5595, 0.7229], ["O", 0.689, 0.2509, 0.6949], ["O", 0.9453, 0.4909, 0.6477], ["O", 0.554, 0.549, 0.6444], ["O", 0.5062, 0.0275, 0.9605], ["O", 0.6945, 0.2471, 0.8068], ["O", 0.1312, 0.7948, 0.6442], ["O", 0.9627, 0.0018, 0.6468], ["O", 0.2447, 0.1726, 0.7102], ["O", 0.8818, 0.5595, 0.7981], ["O", 0.3372, 0.1641, 0.9585], ["O", 0.1542, 0.7073, 0.8412], ["O", 0.6699, 0.3033, 0.6439], ["O", 0.0498, 0.9651, 0.8365], ["O", 0.0219, 0.7104, 0.9059], ["O", 0.336, 0.7434, 0.7831], ["Ti", 0.188, 0.1655, 0.9408], ["O", 0.5276, 0.3712, 0.6833], ["Ta", 0.3945, 0.3554, 0.7172], ["O", 0.8335, 0.3788, 0.7436], ["O", 0.2067, 0.4967, 0.6384], ["Ti", 0.4844, 0.6185, 0.8707], ["O", 0.1772, 0.2915, 0.9617], ["O", 0.0843, 0.9879, 0.9082], ["O", 0.3092, 0.4327, 0.6885], ["O", 0.5925, 0.0894, 0.7515], ["O", 0.6558, 0.9773, 0.6924], ["Ta", 0.9155, 0.7151, 0.7755], ["Ta", 0.0234, 0.8255, 0.9374], ["O", 0.5075, 0.4615, 0.8792], ["O", 0.5219, 0.3108, 0.7375], ["O", 0.6336, 0.3349, 0.9632], ["Ta", 0.3453, 0.8038, 0.825], ["O", 0.8409, 0.1683, 0.6502], ["O", 0.3297, 0.411, 0.7488], ["O", 0.0944, 0.4899, 0.7662], ["O", 0.5343, 0.252, 0.8478], ["O", 0.3649, 0.1202, 0.7978], ["O", 0.7149, 0.2293, 0.9195], ["Ta", 0.5034, 0.1955, 0.6675], ["O", 0.13, 0.1998, 0.8058], ["Ti", 0.8471, 0.3259, 0.6691], ["O", 0.0892, 0.515, 0.8871], ["O", 0.7161, 0.6228, 0.7606], ["O", 0.1339, 0.0665, 0.7603], ["O", 0.0404, 0.0, 0.9601]]}, "definitions": "The barrier for holes is the channel's valence edge less the insulator's, and that for electrons is the insulator's conduction edge less the channel's. By our own rule, the glass's valence edge passes over one filled level for every 20 anions, which in oxides usually puts it 0.2 to 0.7 eV under the highest, and with nitrogen can put it further. Its conduction edge passes over up to as many empty levels that are spread over fewer than ten atoms.", "run_times": ["r²SCAN and HSE06 on the channel's crystal (4 atoms): 11 s on 16 vCPUs (Intel Xeon).", "melt, quench and vibrations of the glass with PET-MAD, 6 runs (97 atoms): 1,392 to 2,177 s each on 4 vCPUs (AMD EPYC).", "r²SCAN relaxation of the glass in the DFT code, 6 runs (97 atoms): 193 to 1,051 s each on 16 vCPUs (AMD EPYC, Intel Xeon).", "levels of the glass in the DFT code, once with HSE06 and twice with dielectric-dependent PBE0, 6 runs (97 atoms): 262 to 552 s each on 16 vCPUs (AMD EPYC, Intel Xeon).", "melt and quench of the insulator on the channel with PET-MAD, 10 runs (281 atoms): 668 to 3,805 s each on 16 vCPUs (AMD EPYC, Intel Xeon).", "r²SCAN relaxation of the stack in the DFT code, 10 runs (371 atoms): 432 to 1,007 s each on 16 vCPUs (AMD EPYC, Intel Xeon)."]}